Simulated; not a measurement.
{"formula": "RhPdSi2", "space_group": "Pmc2_1", "property": "optical response and colour of a metal", "method": {"name": "r²SCAN", "program": "dft", "known_error": "In our tests on 21 metals, its reflectance near 633 nm missed the measured one by 4 percentage points in the median, but by 19 to 28 in copper, TiN and AuAl₂, and in an earlier test by 38 in VN."}, "notes": ["The spectrum is that of independent particles, without local fields or spin–orbit coupling. The free electrons' damping isn't calculated, but taken as 0.1 eV. The transitions between bands are smeared by 0.1 eV, and their lifetimes, which would smooth peaks and dips, are left out.", "A reflectance is a flat surface's at normal incidence, and the colour is that of its mirror reflection in daylight. They and ε are means over polarisations. The film is free-standing and has that mean ε, and the sunlight is AM1.5G. The sphere is far smaller than the wavelength, and a value for a range is a mean over photon energy.", "The lowest plasmon is taken as the first energy at which ε₁ rises through zero with an ε₂ under 2, or under 5 if that zero is sharp. The strongest peak of energy loss can lie far higher. Over 8 eV ε₁ often grazes zero, so the plasmon can be many eV wide, and another zero could have counted. Its energy hasn't been tested against measurement."], "values": {"unscreened_plasma_energy_of_free_electrons_eV": 3.97, "least_unscreened_plasma_energy_over_polarisations_eV": 2.61, "polarisation_of_plasmon_and_onset": "along a", "lowest_plasmon_eV": 19.99, "interband_onset_eV": null, "reflectance_percent": {"450 nm": 48, "550 nm": 44, "633 nm": 43, "650 nm": 44}, "permittivity_at_633_nm": {"ε1": 11, "ε2": 15}, "interband_ε2": {"0.5 eV": 20, "0.75 eV": 12, "1 eV": 9.0, "1.25 eV": 12, "1.5 eV": 14, "2 eV": 14, "3 eV": 17, "5 eV": 11}, "colour_CIELAB": {"L*": 72, "a*": 0, "b*": -4, "C*": 4}, "sunlight_absorbed_by_an_opaque_piece_percent": 53, "daylight_through_a_10_nm_film_percent": 27, "width_of_hyperbolic_range_eV": 0.0, "absorption_of_a_small_sphere_in_water_um2_per_um3": {"400 to 700 nm": 10, "700 to 1350 nm": 5.8}, "mean_interband_ε2_from_800_to_2500_nm": 13}, "structure": {"cell": {"a": 3.325, "b": 6.197, "c": 5.526}, "sites": [["Rh", "2a", 0, 0.0556, 0], ["Pd", "2b", 0.5, 0.4481, 0.0022], ["Si", "2a", 0, 0.3078, 0.3257], ["Si", "2b", 0.5, 0.1706, 0.6842]], "relaxed_in": "r²SCAN", "starting_structure": "a guess, made by putting other elements into another crystal's structure, and relaxing or resizing it with learned potentials"}, "ground_state": {"method": "r²SCAN", "program": "dft", "energy_above_hull_meV_per_atom": 0, "magnetic_order": "none"}, "notes_on_the_results": {"notes": ["The free electrons' plasma energy is 3.97 eV (4.9 along a, 2.6 along b and 4.0 along c). The plasmon is given for light polarised along a, where the crystal conducts best. That polarisation's ε₁ first rises through zero at 1.11 eV, but with an ε₂ of 8.8 that is too damped to count as a plasmon. The lowest zero that is sharp, or has little loss, is the plasmon at 19.99 eV.", "Up to 8 eV, the mean ε₂ of the transitions between bands has a local peak of 19 at 2.8 eV. For light polarised along a, the ε₂ of the transitions between bands is already over 1 at 0.3 eV, the lowest energy that is looked at, so no onset is given. A clear window, in which it stays under 1 just above the plasmon, is looked for only where the plasmon lies under 5 eV.", "Between 0.5 and 5 eV, a small sphere of it in water absorbs with its most prominent peak at 1.04 eV, where its cross-section for each volume is 7.2 μm² per μm³ and ε is −4.0 + 8.4i for the polarisation that absorbs most. By 5 eV that cross-section has risen further, to 40. The sphere's plasmon needs ε₁ near −3.5 and a small ε₂.", "From 5.63 eV to 6.40 eV, ε₁ is negative for one polarisation and positive for another, and that is the widest of several such stretches. But to count as hyperbolic it has to be larger in size than ε₂ in both, and no such range is 0.05 eV wide. Within that stretch it comes nearest at 5.92 eV, where ε is −0.46 + 8.4i along a, 0.10 + 11i along b and 0.85 + 9.6i along c."]}, "run_times": {"this_property": ["r²SCAN single point with independent-particle optics (8 atoms, 540 k-points, 270-point k-mesh for the optics, 101 bands, k·p interpolation between the k-points): 70 s on 4 vCPUs (AMD EPYC)."]}}